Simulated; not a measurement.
{"formula": "Mn3FeCr2(PO4)6", "space_group": "P1", "property": "effective masses", "method": {"name": "r²SCAN+U without spin–orbit coupling or phonons, as the bare bands' conductivity masses, averaged over each edge's carriers at 300 K", "program": "The DFT code and BoltzTraP2 26.3.1"}, "notes": ["A carrier's mass is the harmonic mean over directions.", "The distance to the next band is the least at one k-point, among the states within 0.1 eV of the edge.", "The moments are held in their order, which a real crystal may have lost at 300 K. Another order, even of nearly the same energy, can halve or double a heavy mass.", "These masses can depend strongly on the U, and with the same U two codes differed by a quarter in one of our tests. Real carriers in such a crystal may hop as small polarons, which are left out.", "The remaining notes are on the crystal's structure and ground state.", "In our tests on oxides, the gap in r²SCAN with a U missed measured ones by 0.5 eV on average, and was about as often too wide as too narrow.", "r²SCAN+U can choose the wrong magnetic order, or give one to a crystal that really has none.", "With a U, an order of the d orbitals can distort a crystal far more than it really does."], "caution": "Some of these results are doubtful; see the notes after them.", "structure": {"cell": {"a": 8.193, "b": 8.264, "c": 8.434, "alpha": 61.51, "beta": 62.12, "gamma": 62.16}, "sites": [["Mn", "1a", 0, 0, 0], ["Mn", "1a", 0.2076, 0.2137, 0.2147], ["Mn", "1a", 0.4912, 0.5082, 0.4999], ["Fe", "1a", 0.7001, 0.7132, 0.7144], ["Cr", "1a", 0.3494, 0.3593, 0.3595], ["Cr", "1a", 0.848, 0.8606, 0.856], ["P", "1a", 0.0982, 0.8119, 0.4115], ["P", "1a", 0.2975, 0.6095, 0.9127], ["P", "1a", 0.4005, 0.1122, 0.806], ["P", "1a", 0.6004, 0.9078, 0.3074], ["P", "1a", 0.8088, 0.3998, 0.1048], ["P", "1a", 0.8908, 0.3153, 0.6078], ["O", "1a", 0.0254, 0.8438, 0.2633], ["O", "1a", 0.0911, 0.7702, 0.9297], ["O", "1a", 0.0973, 0.308, 0.4639], ["O", "1a", 0.1702, 0.9713, 0.3688], ["O", "1a", 0.2432, 0.0405, 0.8405], ["O", "1a", 0.2621, 0.607, 0.4244], ["O", "1a", 0.2793, 0.4512, 0.1165], ["O", "1a", 0.3341, 0.5456, 0.7579], ["O", "1a", 0.3626, 0.1833, 0.9563], ["O", "1a", 0.4185, 0.2672, 0.6002], ["O", "1a", 0.4392, 0.1125, 0.296], ["O", "1a", 0.4518, 0.6817, 0.8817], ["O", "1a", 0.53, 0.7525, 0.339], ["O", "1a", 0.6024, 0.4097, 0.2501], ["O", "1a", 0.6057, 0.9534, 0.7901], ["O", "1a", 0.6662, 0.8639, 0.4672], ["O", "1a", 0.7392, 0.3683, 0.5212], ["O", "1a", 0.7543, 0.931, 0.1046], ["O", "1a", 0.7945, 0.6067, 0.9531], ["O", "1a", 0.8348, 0.464, 0.695], ["O", "1a", 0.8648, 0.2439, 0.0257], ["O", "1a", 0.9018, 0.1078, 0.7527], ["O", "1a", 0.9485, 0.7915, 0.6157], ["O", "1a", 0.9604, 0.3581, 0.1856]], "relaxed_in": "r²SCAN+U (U = 1.7 eV on Mn, 2.5 eV on Fe and 1 eV on Cr)", "starting_structure": "a calculated one from the Materials Project"}, "values": {"electron_mass_mₑ": 2.4, "electron_masses_by_direction_mₑ": {"along [11−1]": 1.0, "at 2° from [1−11]": 4.2, "at 2° from [1−1−1]": 49}, "electron_density_of_states_mass_mₑ": 3.0, "effective_density_of_conduction_states_at_300_K_per_cm3": 1.3e+20, "distance_to_the_next_conduction_band_of_its_spin_eV": 0.14, "hole_mass_mₑ": 7.9, "hole_masses_by_direction_mₑ": {"at 4° from [11−1]": 3.9, "at 6° from [1−11]": 10, "at 6° from [1−1−1]": 36}, "hole_density_of_states_mass_mₑ": 6.6, "effective_density_of_valence_states_at_300_K_per_cm3": 4.3e+20, "distance_to_the_next_valence_band_of_its_spin_eV": 0.01}, "ground_state": {"method": "r²SCAN+U", "program": "dft", "energy_above_hull_meV_per_atom": 77, "magnetic_order": "antiferromagnetic"}, "notes_on_the_results": {"notes": ["The gap of these bands, 1.17 eV, is well under HSE06's, 2.76, but HSE06 can overstate the gaps of such compounds, so either may be the nearer.", "The magnetic cell is twice as large as the crystal's primitive cell. That folds the bands, so the next band can be the same one, brought from another wavevector.", "The remaining notes are on the crystal's structure and ground state.", "The crystal's relaxation began in space group R3 with 36 atoms in the primitive cell, and didn't keep that symmetry."], "on_the_method": {"known_error": "We have no test on magnets or on bands as narrow as its holes', whose masses depend strongly on the functional and the U, and whose real carriers often hop as small polarons."}}, "run_times": {"this_property": ["r²SCAN+U single point with band energies, 10 runs (72 atoms, 72 k-points, spin-polarised): from 2.4 min (bands at 1 k-point) to 21 min (bands at 160 k-points) on 16 vCPUs, summing to 92 min.", "BoltzTraP2, band interpolation and Boltzmann transport (72 atoms, 12 bands, 524 irreducible k-points): 4 s on 4 vCPUs (AMD EPYC).", "Together these used 25 vCPU-hours."]}}